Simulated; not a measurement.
{"formula": "AgBSe2", "space_group": "P-1", "property": "effective masses", "method": {"name": "r²SCAN+rVV10 without spin–orbit coupling or phonons, as the bare bands' conductivity masses, averaged over each edge's carriers at 300 K", "program": "The DFT code and BoltzTraP2 26.3.1", "known_error": "In our tests against HSE06 with spin–orbit coupling, r²SCAN's mean masses were 8% off for the electrons of 12 semiconductors and 13% off for the holes of nine, which were mostly too light."}, "notes": ["A carrier's mass is the harmonic mean over directions.", "The distance to the next band is the least at one k-point, among the states within 0.1 eV of the edge.", "The remaining notes are on the crystal's structure and ground state.", "r²SCAN+rVV10 puts Cu's and Ag's filled d levels too high, so such a compound's gap is typically 0.6 to 1.1 eV too narrow, and can close."], "caution": "The crystal's structure or ground state is in some doubt; see the notes after the results.", "values": {"electron_mass_mₑ": 0.36, "electron_masses_by_direction_mₑ": {"at 7° from a": 0.17, "at 16° from the normal to the ab plane": 0.53, "at 14° from b": 1.8}, "electron_mass_within_layers_mₑ": 0.31, "electron_density_of_states_mass_mₑ": 0.5, "effective_density_of_conduction_states_at_300_K_per_cm3": 9e+18, "conduction_bottom_at": "Γ", "distance_to_the_next_conduction_band_eV": 1.21, "hole_mass_mₑ": 0.7, "hole_masses_by_direction_mₑ": {"at 13° from [11−1]": 0.29, "at 20° from [1−10]": 1.5, "at 11° from [111]": 4.3}, "hole_mass_within_layers_mₑ": 0.99, "hole_density_of_states_mass_mₑ": 1.2, "effective_density_of_valence_states_at_300_K_per_cm3": 3.2e+19, "valence_top_at": "Γ", "distance_to_the_next_valence_band_eV": 0.46}, "structure": {"cell": {"a": 4.411, "b": 7.189, "c": 7.056, "alpha": 59.59, "beta": 85.59, "gamma": 88.16}, "sites": [["Ag", "2i", 0.245, 0.1204, 0.5056], ["B", "2i", 0.1033, 0.5802, 0.6024], ["Se", "2i", 0.1013, 0.7085, 0.2771], ["Se", "2i", 0.2682, 0.6894, 0.7714]], "relaxed_in": "r²SCAN+rVV10", "starting_structure": "a calculated one from the Alexandria database"}, "ground_state": {"method": "r²SCAN+rVV10", "program": "dft", "energy_above_hull_meV_per_atom": 117, "magnetic_order": "none"}, "notes_on_the_results": {"notes": ["The remaining notes are on the crystal's structure and ground state.", "Another structure of this formula, one built by analogy with a form of CuBSe₂, in space group I-42d, lies 71 meV per atom below the crystal."]}, "run_times": {"this_property": ["r²SCAN+rVV10 single point with band energies, 5 runs (8 atoms, 60 k-points): from 8 s (bands at 262 k-points) to 13 s (bands at 299 k-points) on 16 vCPUs (AMD EPYC), summing to 49 s.", "BoltzTraP2, band interpolation and Boltzmann transport (8 atoms, 2 bands, 679 irreducible k-points): 17 s on 4 vCPUs (Intel Xeon).", "Together these used 14 vCPU-minutes."]}}